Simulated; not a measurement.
{"formula": "Hf2TiO6", "space_group": "P4_2/mnm", "property": "large polarons", "method": {"name": "r²SCAN, by Fröhlich's model and Feynman's solution of it, from the band masses, the Born charges and the vibrations at Γ", "program": "dft", "known_error": "In our tests on six simple semiconductors and halides, the electrons' coupling lay within 20% of the value that follows from measurements in five (listed by Devreese, arXiv:cond-mat/0004497) and was half of it in CuCl (whose measured phonon we took from memory), and holes, edges of d or f bands and compounds of Pb, Bi or Po weren't tested."}, "notes": ["Spin–orbit coupling is left out. Where an edge is made of the levels of Hf, other than s levels, it can change that carrier's mass severalfold, and the other values change with the mass.", "Masses are in electron masses, at the polar phonons' energy from each band edge, and α is the Fröhlich coupling. The model leaves out short-range forces, which can trap a carrier whatever its α.", "Here k is in the reciprocal vectors of the cell that is given.", "The remaining notes are on the crystal's structure and ground state.", "In a wide-gap oxide of Ti, V, Nb, Ta, Mo or W, the gap in r²SCAN is typically 0 to 15% below the measured edge of absorption, by our tests."], "caution": "Some of these results are doubtful; see the notes after them.", "values": {"electron_frohlich_coupling": null, "electron_polaron_binding_meV": null, "electron_polaron_mass_m_e": null, "hole_frohlich_coupling": 3.23, "hole_polaron_binding_meV": 285, "hole_polaron_mass_m_e": 4.2, "mean_longitudinal_polar_phonon_meV": 84}, "structure": {"cell": {"a": 4.756, "c": 9.4}, "sites": [["Hf", "4e", 0, 0, 0.3329], ["Ti", "2a", 0, 0, 0], ["O", "4f", 0.2956, 0.2956, 0], ["O", "8j", 0.3089, 0.3089, 0.3411]], "relaxed_in": "r²SCAN", "starting_structure": "a calculated one from the Alexandria database"}, "ground_state": {"method": "r²SCAN", "program": "dft", "energy_above_hull_meV_per_atom": 50, "magnetic_order": "none"}, "notes_on_the_results": {"notes": ["ε∞ is 5.13 and ε₀ is 49.5, and 1/ε∞ − 1/ε₀, as a mean over directions, is 0.175. The longitudinal polar modes that screen most lie between 54 and 93 meV.", "Electrons, at a point near k = (0.25, 0, 0): the conductivity mass is 3.6, and α uses ⟨√m⟩² = 4.7. Summed over the polar modes, α is 4.88, and with a mean phonon of 84 meV the length √(ħ/2mω) is 3.1 Å. The polaron is bound by 441 meV, and its mass is 22. With the band's anisotropy, the coupling is taken to add to the polaron's mass as α = 5.84 would in a round band. By direction and band, the masses run from about 1.8 to 10 or more, so one mass stands for them only roughly. The polaron's mass is unsure, since at so strong a coupling it rises steeply with any error in α, and the carrier may trap itself. None of these numbers for the electrons counts as a value, since in r²SCAN another valley at Γ, or a flat stretch of the band, lies within 0.05 eV of their edge, and the model leaves that out.", "Holes, at Γ: the conductivity mass is 2.1, and α uses ⟨√m⟩² = 2.1. Summed over the polar modes, α is 3.23, and with a mean phonon of 84 meV the length √(ħ/2mω) is 4.7 Å. The polaron is bound by 285 meV, and its mass is 4.2. So heavy a carrier, with so short a length, may really be a small polaron, which this model doesn't describe."]}, "run_times": {"this_property": ["r²SCAN DFPT Γ-point phonons, permittivity and Born charges with their ground state (18 atoms, 75 k-points, further k-points of its own for the field's response): 49 s on 16 vCPUs (AMD EPYC).", "r²SCAN single point with band energies (18 atoms, 75 k-points, bands at 98 k-points): 12 s on 16 vCPUs (AMD EPYC).", "r²SCAN single point with band energies, 4 runs (18 atoms, 75 k-points): from 7 s (bands at 13 k-points) to 14 s (bands at 27 k-points) on 4 vCPUs (AMD EPYC), summing to 46 s.", "Together these used 19 vCPU-minutes."]}}